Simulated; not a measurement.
{"formula": "Co2Fe3Sb(PO4)6", "space_group": "P1", "property": "effective masses", "method": {"name": "r²SCAN+U without spin–orbit coupling or phonons, as the bare bands' conductivity masses, averaged over each edge's carriers at 300 K", "program": "The DFT code and BoltzTraP2 26.3.1"}, "notes": ["A carrier's mass is the harmonic mean over directions.", "The distance to the next band is the least at one k-point, among the states within 0.1 eV of the edge.", "A density-of-states mass is that of one band with both spins which would hold as many carriers.", "Spin–orbit coupling on its heavy atoms can change the masses markedly.", "The moments are held in their order, which a real crystal may have lost at 300 K. Another order, even of nearly the same energy, can halve or double a heavy mass.", "Values are capped at 50 mₑ. A heavier mass is only rough, and the interpolation's noise can make it far too light.", "These masses can depend strongly on the U, and with the same U two codes differed by a quarter in one of our tests. Real carriers in such a crystal may hop as small polarons, which are left out.", "Coordinates of k are in the reciprocal axes of the conventional cell.", "The remaining notes are on the crystal's structure and ground state.", "In our tests on oxides, the gap in r²SCAN with a U missed measured ones by 0.5 eV on average, and was about as often too wide as too narrow.", "r²SCAN+U can choose the wrong magnetic order, or give one to a crystal that really has none.", "With a U, an order of the d orbitals can distort a crystal far more than it really does."], "caution": "Some of these results are doubtful; see the notes after them.", "structure": {"cell": {"a": 8.481, "b": 8.482, "c": 8.484, "alpha": 60.72, "beta": 60.64, "gamma": 60.73}, "sites": [["Co", "1a", 0, 0, 0], ["Co", "1a", 0.4979, 0.4946, 0.4921], ["Fe", "1a", 0.144, 0.1443, 0.1446], ["Fe", "1a", 0.3546, 0.3542, 0.3559], ["Fe", "1a", 0.8567, 0.8558, 0.8565], ["Sb", "1a", 0.6425, 0.6425, 0.6432], ["P", "1a", 0.0469, 0.4523, 0.754], ["P", "1a", 0.2473, 0.958, 0.5457], ["P", "1a", 0.4524, 0.7538, 0.0476], ["P", "1a", 0.5463, 0.2469, 0.9591], ["P", "1a", 0.7539, 0.0471, 0.4538], ["P", "1a", 0.9593, 0.5459, 0.2471], ["O", "1a", 0.0579, 0.2557, 0.9101], ["O", "1a", 0.0927, 0.9365, 0.7435], ["O", "1a", 0.1095, 0.5041, 0.321], ["O", "1a", 0.1909, 0.9891, 0.387], ["O", "1a", 0.2381, 0.4434, 0.5887], ["O", "1a", 0.2551, 0.9087, 0.06], ["O", "1a", 0.3213, 0.1083, 0.504], ["O", "1a", 0.3876, 0.1899, 0.9906], ["O", "1a", 0.4145, 0.7543, 0.561], ["O", "1a", 0.444, 0.5885, 0.2391], ["O", "1a", 0.4913, 0.686, 0.8863], ["O", "1a", 0.5044, 0.3209, 0.1094], ["O", "1a", 0.5623, 0.4133, 0.7549], ["O", "1a", 0.5878, 0.2382, 0.446], ["O", "1a", 0.6096, 0.8221, 0.9976], ["O", "1a", 0.6863, 0.8854, 0.4932], ["O", "1a", 0.7443, 0.0924, 0.9376], ["O", "1a", 0.7552, 0.5623, 0.4138], ["O", "1a", 0.8217, 0.9981, 0.6108], ["O", "1a", 0.8851, 0.4914, 0.6868], ["O", "1a", 0.9089, 0.0597, 0.2568], ["O", "1a", 0.9387, 0.7435, 0.0921], ["O", "1a", 0.9899, 0.3874, 0.1907], ["O", "1a", 0.9971, 0.6096, 0.8221]], "relaxed_in": "r²SCAN+U (U = 2.3 eV on Co and 2.5 eV on Fe)", "starting_structure": "a calculated one from the Materials Project"}, "values": {"electron_mass_mₑ": "over 50", "electron_masses_by_direction_mₑ": {"at 22° from the normal to the ac plane": "over 50", "at 5° from [10−1]": "over 50", "at 2° from [111]": "over 50"}, "electron_density_of_states_mass_mₑ": 19, "effective_density_of_conduction_states_at_300_K_per_cm3": 2.1e+21, "conduction_bottom_at": "near k = (0.38, 0.01, −0.35)", "distance_to_the_next_conduction_band_of_its_spin_eV": 0.0, "distance_to_the_conduction_bottom_of_the_other_spin_eV": 0.11, "hole_mass_mₑ": 10, "hole_masses_by_direction_mₑ": {"at 14° from c": 6.7, "at 21° from b": 11, "at 12° from the normal to the bc plane": 23}, "hole_density_of_states_mass_mₑ": 5.7, "effective_density_of_valence_states_at_300_K_per_cm3": 3.4e+20, "valence_top_at": "zone-boundary point k = (0, 0.5, 0.5)", "distance_to_the_next_valence_band_of_its_spin_eV": 0.01, "distance_to_the_valence_top_of_the_other_spin_eV": 0.08}, "ground_state": {"method": "r²SCAN+U", "program": "dft", "energy_above_hull_meV_per_atom": 23, "magnetic_order": "ferrimagnetic"}, "notes_on_the_results": {"notes": ["Electrons, whose edge lies at a point near k = (0.38, 0.01, −0.35): 79 mₑ at 22° from the normal to the ac plane, 88 at 5° from [10−1] and 360 at 2° from [111], with a harmonic mean of 110. Their density-of-states mass, that of one band with both spins which would hold as many carriers as all their valleys do, is 19.3 mₑ. At the edge's own wavevector, the next band of its spin lies 0.04 eV higher. Among the states within 0.1 eV of the edge, that vertical distance falls to zero. The other spin's edge lies about 0.11 eV higher.", "HSE06 puts the conduction bottom at Γ, so the electrons' masses may differ from these.", "The remaining notes are on the crystal's structure and ground state.", "The crystal's structure is within 0.1 Å of space group R3.", "The crystal's relaxation began in space group R3 with 36 atoms in the primitive cell, and didn't keep that symmetry."], "on_the_method": {"known_error": "We have no test on magnets or on bands as narrow as its electrons' and holes', whose masses depend strongly on the functional and the U, and whose real carriers often hop as small polarons."}}, "run_times": {"this_property": ["r²SCAN+U single point with band energies, 6 runs (36 atoms, 90 k-points, spin-polarised): from 81 s (bands at 2 k-points) to 8.0 min (bands at 320 k-points) on 16 vCPUs (AMD EPYC), summing to 24 min.", "BoltzTraP2, band interpolation and Boltzmann transport (36 atoms, 20 bands, 348 irreducible k-points): 12 s on 4 vCPUs (AMD EPYC).", "Together these used 6.5 vCPU-hours."]}}